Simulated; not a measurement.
{"formula": "SnP2O7", "space_group": "P2_1/c", "property": "Bader charges", "method": {"name": "r²SCAN, with Bader's analysis of the density", "program": "our DFT code", "known_error": "In our tests on over 100 crystals, our DFT code's and VASP's mean charges of an element differed by 0.01 e in the median, and by about 0.3 e at most, in perchlorates, where our DFT code's match a calculation with all the electrons."}, "notes": ["Sites are numbered by element in the order of the structure's list, and are given only where an element's atoms differ by 0.05 e or more.", "A Bader charge is not an oxidation state: in a salt it's usually smaller, and in an alloy it also counts how the atoms share the space.", "Our own script averages the atoms' charges, and gives any maximum of the density on a bond between two like atoms of a non-metal or metalloid to those atoms.", "The values leave out spin–orbit coupling.", "The remaining notes are on the crystal's structure and ground state.", "The gap in r²SCAN is typically 20 to 30% too narrow, by our tests."], "structure": {"cell": {"a": 8.2, "b": 5.222, "c": 13.45, "beta": 108.99}, "sites": [["Sn", "4e", 0.2315, 0.2474, 0.1474], ["P", "4e", 0.2004, 0.7419, 0.4808], ["P", "4e", 0.3255, 0.7278, 0.3014], ["O", "4e", 0.0264, 0.6945, 0.902], ["O", "4e", 0.2126, 0.0353, 0.0175], ["O", "4e", 0.2153, 0.5611, 0.7347], ["O", "4e", 0.2401, 0.0328, 0.7732], ["O", "4e", 0.2612, 0.5738, 0.0718], ["O", "4e", 0.3375, 0.7238, 0.9205], ["O", "4e", 0.4917, 0.2284, 0.1997]], "relaxed_in": "r²SCAN", "starting_structure": "a calculated one from the Materials Project"}, "values": {"mean_charges_e": {"Sn": 2.81, "P": 3.92, "O": -1.52}, "charges_of_unlike_sites_e": {"O1": -1.51, "O2": -1.5, "O3": -1.5, "O4": -1.49, "O5": -1.52, "O6": -1.59, "O7": -1.52}, "mean_basin_volumes_Å3": {"Sn": 9.3, "P": 2.7, "O": 16.3}}, "ground_state": {"method": "r²SCAN", "program": "our DFT code", "energy_above_hull_meV_per_atom": 0, "magnetic_order": "none"}, "notes_on_the_results": {"notes": ["The basins leave out 5% of the cell, where the density is under 0.001 electrons per bohr³."]}, "run_times": {"this_property": ["Our DFT code, r²SCAN single point with Bader charges (40 atoms, 80 k-points): 38 s on 16 vCPUs (Intel Xeon)."]}}